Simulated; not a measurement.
{"formula": "Rb2K2SI2", "space_group": "I4/mmm", "property": "relaxed structure and formation energy", "method": {"name": "r²SCAN+rVV10", "program": "dft"}, "notes": ["A learned potential took the relaxation's first steps, and DFT finished it. No distortion of lower symmetry was looked for, except any that an order of spins or orbitals brings, so the crystal may be unstable against one.", "The values with spin–orbit coupling rest on a further run, with no atom moved. All the others leave it out.", "The hull is built from a list of measured and predicted phases of these elements, in the same method. Most of those were relaxed by a learned potential and then loosely by DFT, which in a few left the potential's cell as it was.", "The formation energy is relative to bcc Rb, bcc K, orthorhombic S₈ and solid I₂.", "Our list of phases has no other structure of this formula, so none was compared.", "The gap in r²SCAN+rVV10 is typically 20 to 30% too narrow, by our tests."], "structure": {"cell": {"a": 5.845, "c": 18.676}, "sites": [["Rb", "4e", 0, 0, 0.1668], ["K", "4c", 0, 0.5, 0], ["S", "2a", 0, 0, 0], ["I", "4e", 0, 0, 0.3623]], "relaxed_in": "r²SCAN+rVV10", "before_relaxation": {"source": "a calculated one from the Alexandria database", "space_group": "I4/mmm", "cell": {"a": 5.962, "c": 19.121}, "sites": [["Rb", "4e", 0, 0, 0.1651], ["K", "4c", 0, 0.5, 0], ["S", "2a", 0, 0, 0], ["I", "4e", 0, 0, 0.3589]]}}, "values": {"formation_energy_eV_per_atom": -1.443, "energy_above_hull_meV_per_atom": 78, "cohesive_energy_eV_per_atom": 2.8, "band_gap_eV": 1.79, "gap_is_direct": true, "least_direct_gap_eV": 1.79, "density_g_per_cm3": 2.78, "volume_Å3_per_atom": 45.58, "magnetic_order": "none", "formation_energy_with_spin_orbit_eV_per_atom": -1.435, "band_gap_with_spin_orbit_eV": 1.76, "least_direct_gap_with_spin_orbit_eV": 1.76, "dimensions_of_bonding": 3, "is_polar": false, "nearest_neighbours_Å": {"K–S": 2.92, "Rb–S": 3.11, "Rb–I": 3.65}, "neighbours": {"Rb": "1 S at 3.11 Å and 5 I (1 at 3.65 and 4 at 4.17 Å) [RbSI₅ octahedron, uneven bonds, angles 83 to 97°]", "K": "2 S at 2.92 Å (180° apart) and 4 I at 3.89 Å [KS₂I₄ octahedron, uneven bonds, angles 83 to 97°]", "S": "4 K at 2.92 Å and 2 Rb at 3.11 Å", "I": "5 Rb (1 at 3.65 and 4 at 4.17 Å) and 4 K at 3.89 Å"}, "lowest_mixture_of_other_formulas": [{"formula": "RbI", "space_group": "Fm-3m", "share_of_atoms": 0.571, "formation_energy_eV_per_atom": -1.71, "structure_is_from": "the Materials Project"}, {"formula": "K2S", "space_group": "Fm-3m", "share_of_atoms": 0.429, "formation_energy_eV_per_atom": -1.27, "structure_is_from": "the Materials Project"}], "energy_above_that_mixture_meV_per_atom": 78}, "notes_on_the_results": {"notes": ["No moments survive from a start with parallel spins.", "The band gap is direct, at Γ."], "on_the_method": {"known_error": "On compounds with a large volume per atom in our tests, it missed measured formation enthalpies by 0.06 eV per atom and volumes by 1.7% on average. Its competing phases and elements may have used any of our builds. Put on one zero, their energies agreed within 0.13 meV per atom in nine of ten, but about one magnetic run in fifty ended in another state."}}, "run_times": {"relaxation_and_ground_state": ["The learned potential PET-MAD, first guess at the structure, which DFT may not use (7 atoms): 10 s on 4 vCPUs (Intel Xeon).", "r²SCAN+rVV10 single point, 2 runs (7 atoms, 32 k-points): 10 s and 15 s (spin-polarised) on 4 vCPUs (Intel Xeon).", "r²SCAN+rVV10 relaxation (7 atoms, 32 k-points, 6 steps): 24 s on 4 vCPUs (Intel Xeon).", "r²SCAN+rVV10 relaxation (7 atoms, 147 k-points, 2 steps): 9 s on 16 vCPUs (Intel Xeon).", "r²SCAN+rVV10 single point with band energies, 4 runs (7 atoms, 32 k-points): from 9 s (bands at 4 k-points) to 17 s (bands at 39 k-points) on 4 vCPUs (Intel Xeon), summing to 48 s.", "r²SCAN+rVV10+SOC single point with band energies (7 atoms, 32 k-points, bands at 9 k-points): 6 s on 16 vCPUs (AMD EPYC).", "Together these used 11 vCPU-minutes."]}}